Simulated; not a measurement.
{"property": "capture of carriers at a defect's level", "host": "monoclinic HfO₂", "formula": "HfO2", "space_group": "P2_1/c", "defect": "N on a site of O next to Nb on a site of Hf", "symbol": "N_O–Nb_Hf", "level": "(+1/0)", "lies_on": "site 1 of O's 2 kinds (4 Hf at a mean 2.20 Å in the crystal)", "series": ["Capture at the levels of N_O–Nb_Hf in monoclinic HfO₂", "Capture at the (+1/0) level of N_O in monoclinic HfO₂, alone and with a neighbouring defect", "Capture at the (+1/0) level of Nb_Hf in monoclinic HfO₂, alone and with a neighbouring defect"], "method": "Every value is calculated by DFT, and not measured, in our plane-wave PAW DFT code. Each is under its method's name: the screened hybrid HSE06; DD-r²SCAN, which is r²SCAN with a share of 1/ε∞ = 0.22 of unscreened exact exchange; the middle-range hybrid HISS; or plain r²SCAN, whose gap is too narrow. The cell has 144 sites, on r²SCAN's lattice, with one mean-value k-point and smooth cutoffs centred on 510 eV (HSE06 and HISS) and 540 eV (DD-r²SCAN and r²SCAN). Each charge's start came from a search of many sites, shapes and spins in r²SCAN and HSE06, on an earlier build. HSE06 relaxed those starts. To find two states that a downhill path joins, one charge's structure is then given the other charge and relaxed. Each method relaxed both states at those spins, and followed each along the line through the minima, with closed shells kept unpolarised. Lower electronic states were searched for at both minima's structures, and not at the other points. The points take a looser SCF tolerance than the default, which moved a test's energy by under 0.2 meV. Where the carrier leaves its orbital on the defect, the difference of the two curves is extended as a straight line. Levels have Kumagai and Oba's correction (Phys. Rev. B 89, 195205), and count from that method's own band edges. The ions beyond the cell are added, as a second vibration that a point charge displaces, to the relaxation energies, Huang–Rhys factors, light, barriers and cross-sections. Cross-sections follow Alkauskas, Yan and Van de Walle (Phys. Rev. B 90, 075202), on each method's anharmonic curves. All take HSE06's electron–phonon coupling with the bands within 26 meV of the edge, uncorrected for the cell's charge, and a point charge's Sommerfeld factor at HSE06's harmonic mean mass. That analysis is by our own code. There is no spin–orbit coupling, dispersion term, vibrational entropy or narrowing of the gap by vibrations.", "lab_check": {"result": "This kind missed most of the marks that were set before it was compared with measurements. Only its levels passed. The figures are HSE06's, mostly for Si, Ge and GaN, and no gate oxide or silicon nitride was checked.", "levels": "Passed in HSE06 and DD-r²SCAN, and missed in the other two. 55 of 57 were found, and missed by 0.13 eV on average (10% of the gap), and by up to 0.67. DD-r²SCAN's missed by 0.13, HISS's by 0.18 and r²SCAN's by 0.28. Differences within a host missed by 0.14 eV, which is 90% of their mean size, though those over 0.2 eV had the right sign in 93% of pairs. The only three in oxides (Ga₂O₃ and ZnO) were all about 0.4 eV too shallow (34 to 71% of their depth). HSE06's gaps of GaN and AlN are 8% too narrow, and the other hybrids' 5 to 16% too wide. Oxides' gaps may be further off.", "relaxation_energies": "Missed. 20 were too large by 0.17 eV on average (53% of the measured mean), as an offset and not a factor, and the other hybrids' were larger still. In GaN about 0.07 eV of that comes from how the measured ones are defined. Changes within a host were good to 28%, and those over 0.1 eV had the right sign in 96% of pairs. Ten phonon energies were 37% too low, largely as they leave out the ions beyond the cell.", "light": "Missed. All 16 energies were too low, by 0.45 eV on average (17%; DD-r²SCAN's missed by 12% and HISS's by 11%) and by up to 1.3 in ZnO, though changes over 0.2 eV within a host all had the right sign. Ten widths in GaN were within 11% on average, but their order was unreliable.", "cross_sections": "Missed badly. 30 of 44 got a value. The 16 that release under three times their relaxation energy were off by a median factor of 10, and by up to 10⁵. The other 14 were off by a median factor of about 6,000, and by up to 10¹⁰ or more, nearly all too low, as were all 7 at attractive centres.", "barriers": "Missed. The cross-sections' own had a value for only 11, which missed by 0.02 eV on average, or as much as their size. Of the 16 classical barriers on the curves, 8 were under 0.1 eV, and the rest were 0.12 to 2.3 eV. So a high barrier or a small cross-section here doesn't show that the real capture is slow."}, "known_error": "A random sample, of 69 levels of 25 defects, was repeated in HSE06 in a cell about twice as large, at one k-point. In gaps over 2 eV the levels moved by 0.3% of the gap on average, the relaxation energies by 1.5% of their mean and the barriers by 5% of theirs. In narrower gaps those were 1.3%, 7% and 27%, the last mostly in a few cases. Cross-sections typically moved under twofold, but at worst by over 10⁵ (in Ge). By the later, fuller set of those repeats, about one in nine distances between the minima, and one in seven Huang–Rhys factors, moved by 10% or more. Searching 26 crossings in all coordinates changed their barriers by about 20% of their mean, and lowered 5 by over 0.1 eV. In a small cell, VASP's HSE06 repeated 172 sums of the two relaxation energies to 0.3% of their mean in the wider gaps, and to 0.5% in the narrower. In one more it ended in another electronic state, and was 55% higher. A barrier that rests on an extended curve is rough. Searching 61 defects again, with three times the random moves, found a lower state at 7 of their 183 stable charges (4%).", "definitions": "Q is the mass-weighted distance along the straight line from the higher charge's minimum (x = 0) to the lower's (x = 1). A charge's relaxation energy is its energy at the other's structure above its own minimum. Its phonon energy is from the cell's curvature along Q about that minimum, and its Huang–Rhys factor counts the phonons in its relaxation. A barrier on the curves is the least classical energy at which the two states meet, with the carrier at its band's edge. Tunnelling or a crossing off the line can make a real activation energy far lower, and a repulsive centre's field adds to it. Marcus's is (released − λ)²/4λ, for the mean relaxation energy λ, where the two are within twofold. A capture is inverted if it releases more than the final charge's relaxation energy. Light's energies are vertical ones, between the level and that band's edge. They're given where they lie in the gap and both charges keep the carrier on the defect, and don't show that it glows. A width is at half height, for a Gaussian. It takes one vibration along the line for all those in the cell, and so is narrower than they would give wherever soft and stiff ones both take part. A cross-section is for direct capture by many phonons alone, into one final structure, and is the coefficient over √(3kT/m), with the density-of-states mass. It leaves out capture through excited or hydrogen-like states, other vibrations, Auger capture and light, so a real one can be far larger. The carrier is taken to be in its band, though many oxides trap holes by themselves. A host's atom between the sites, with an empty site beside it, has sometimes just swung aside by about 1 Å, with its bonds whole. A small v is a vacancy.", "notes_with_values_in_HSE06_unless_they_name_another_method": ["In this host HSE06 traps a hole with no defect, about 0.11 eV from its band's edge. So a defect binds one only by as much as its level is deeper than that.", "Some of these results are doubtful; see the notes after them."], "band_gap_eV": {"HSE06": 5.72, "DD-r²SCAN": 6.58, "HISS": 6.58, "r²SCAN": 4.59}, "level_above_valence_band_eV": {"HSE06": 1.15, "DD-r²SCAN": 1.66, "HISS": 1.76, "r²SCAN": 0.47}, "distance_between_the_minima_u½Å": {"HSE06": 2.93, "DD-r²SCAN": 2.98, "HISS": 3.05, "r²SCAN": 2.73}, "longest_move_of_an_atom_Å": {"HSE06": 0.16, "DD-r²SCAN": 0.16, "HISS": 0.16, "r²SCAN": 0.14}, "part_of_each_relaxation_energy_from_ions_beyond_the_cell_eV": 0.28, "states": [{"charge": 1, "net_spin_μB": 1, "structure_in_HSE06": "One Nb lies on a 7-fold site of Hf, with 6 O at 1.92 to 2.28 Å and 1 N at 2.02 Å. One N lies on a 4-fold site of O, with 1 Nb at 2.02 Å, 3 Hf at 2.25 to 2.51 Å and 7 O at 2.48 to 2.82 Å. Those two atoms are 2.02 Å apart.", "relaxation_is_a_rough_one_from_an_extended_curve_in": "r²SCAN", "relaxation_energy_eV": {"HSE06": 1.14, "DD-r²SCAN": 1.23, "HISS": 1.33, "r²SCAN": 0.95}, "phonon_energy_meV": {"HSE06": 29, "DD-r²SCAN": 30, "HISS": 30, "r²SCAN": 28}, "Huang_Rhys_factor": {"HSE06": 33.0, "DD-r²SCAN": 35.0, "HISS": 38.0, "r²SCAN": 27.0}}, {"charge": 0, "net_spin_μB": 0, "structure_in_HSE06": "One Nb lies on a 7-fold site of Hf, with 1 N at 1.93 Å and 6 O at 1.97 to 2.24 Å. One N lies on a 4-fold site of O, with 1 Nb at 1.93 Å, 3 Hf at 2.19 to 2.28 Å and 5 O at 2.55 to 2.79 Å. Those two atoms are 1.93 Å apart.", "relaxation_energy_eV": {"HSE06": 1.29, "DD-r²SCAN": 1.36, "HISS": 1.43, "r²SCAN": 1.16}, "phonon_energy_meV": {"HSE06": 33, "DD-r²SCAN": 33, "HISS": 34, "r²SCAN": 33}, "Huang_Rhys_factor": {"HSE06": 34.0, "DD-r²SCAN": 36.0, "HISS": 37.0, "r²SCAN": 30.0}}], "electron_capture": {"reaction": "N_O–Nb_Hf(+1) + e⁻ → N_O–Nb_Hf(0)", "centre": "attractive", "energy_released_eV": {"HSE06": 4.57, "DD-r²SCAN": 4.92, "HISS": 4.82, "r²SCAN": 4.11}, "barrier_on_the_curves_eV": {"DD-r²SCAN": "over 2.5"}, "Marcus's_barrier_eV": {"HSE06": 2.3, "DD-r²SCAN": "over 2.5", "HISS": 2.14, "r²SCAN": 2.22}, "emitted_light_eV": {"HSE06": 3.27, "DD-r²SCAN": 3.56, "HISS": 3.39, "r²SCAN": 2.95}, "its_width_at_0_K_eV": {"HSE06": 0.55, "DD-r²SCAN": 0.56, "HISS": 0.57, "r²SCAN": 0.53}, "absorbed_light_that_frees_the_carrier_eV": {"HSE06": 5.71, "DD-r²SCAN": 6.15, "HISS": 6.15}, "doubts_on_the_cross_section": "In HSE06 the capture releases over three times its relaxation energy, where one vibration gives far too little, and other routes usually take over. An attractive centre often captures much faster through its hydrogen-like states.", "direct_multiphonon_cross_section_at_300_K_cm²": {"HSE06": "under 1e-24", "DD-r²SCAN": "under 1e-24", "HISS": "under 1e-24", "r²SCAN": "under 1e-24"}, "in_HSE06": {"coupling_eV_per_u½Å": 0.0079, "coupling_taken_at": "N_O–Nb_Hf(0)", "Sommerfeld_factor_at_300_K": 10.0}}, "hole_capture": {"reaction": "N_O–Nb_Hf(0) + h⁺ → N_O–Nb_Hf(+1)", "centre": "neutral", "energy_released_eV": {"HSE06": 1.15, "DD-r²SCAN": 1.66, "HISS": 1.76, "r²SCAN": 0.47}, "barrier_rests_on_an_extended_curve_in": "DD-r²SCAN and r²SCAN", "barrier_on_the_curves_eV": {"HSE06": 0.0, "DD-r²SCAN": 0.05, "HISS": 0.04, "r²SCAN": 0.07}, "Marcus's_barrier_eV": {"HSE06": 0.0, "DD-r²SCAN": 0.03, "HISS": 0.03, "r²SCAN": 0.08}, "emitted_light_eV": {"DD-r²SCAN": 0.43, "HISS": 0.42}, "absorbed_light_that_frees_the_carrier_eV": {"HSE06": 2.45, "DD-r²SCAN": 3.02, "HISS": 3.19, "r²SCAN": 1.63}, "doubts_on_the_cross_section": "The coupling along the line is very weak, as it is where symmetry forbids it, so other vibrations, or a band just past the edge, may carry the capture.", "direct_multiphonon_cross_section_at_300_K_cm²": {"HSE06": 3.2e-16, "DD-r²SCAN": 1e-16, "HISS": 1.2e-16, "r²SCAN": 2.2e-17}, "its_range_among_the_hybrids_in_decades": 0.5, "in_HSE06": {"coupling_eV_per_u½Å": 0.0031, "coupling_taken_at": "N_O–Nb_Hf(+1)", "Sommerfeld_factor_at_300_K": 1.0, "coefficient_at_300_K_cm³_per_s": 2.1e-09, "cross_section_cm²": {"150 K": 5.1e-16, "450 K": 2.3e-16}, "its_activation_energy_near_300_K_eV": -0.02}}, "agreement_between_methods": {"the_level_lies": {"in the gap's lower half": "HSE06, DD-r²SCAN, HISS and r²SCAN"}, "the_lower_barrier_on_the_curves_is": {"the hole's": "HSE06, DD-r²SCAN, HISS and r²SCAN"}, "the_electron's_capture_is": {"inverted": "HSE06, DD-r²SCAN, HISS and r²SCAN"}, "the_hole's_capture_is": {"inverted": "HSE06, DD-r²SCAN and HISS", "not inverted": "r²SCAN"}, "range_of_λ_among_the_hybrids_as_percent_of_its_mean": 13}, "atoms_in_HSE06": {"orbital_that_takes_the_carrier": "By Löwdin's projections at x = 0.5 and one k-point, which can make like atoms differ, it has 58% on N1 (mostly p), 7% on O5 (mostly p) and 5% on Hf3 (mostly d), and 2% on the half of the atoms that is furthest from the defect.", "bonds_and_near_distances_that_change_most_Å_from_+1_to_0": ["Hf3–N1 2.512 → 2.253", "Hf4–O5 2.329 → 2.200", "O4–Nb1 2.068 → 2.189", "Nb1–N1 2.022 → 1.929", "Hf3–O10 2.091 → 2.154", "Hf3–O9 2.007 → 2.071"], "columns": "atom | place at x = 0, in Å from the defect's middle | move to x = 1, in Å | moments at x = 0 and 1, in μB | Bader charges likewise", "nearest_atoms": ["Nb1 | 0.27 0.74 0.63 | -0.06 -0.10 -0.10 | 0.00 0.00 | 2.88 2.84", "N1 | -0.27 -0.74 -0.63 | -0.10 0.05 -0.09 | 0.67 0.00 | -1.25 -1.65", "O1 | 1.37 2.14 -0.06 | 0.00 -0.04 -0.04 | 0.00 0.00 | -1.28 -1.31", "O2 | 1.89 -0.36 0.89 | 0.00 -0.01 -0.01 | 0.02 0.00 | -1.29 -1.30", "O3 | -1.27 1.77 1.55 | -0.02 -0.03 -0.02 | 0.00 0.00 | -1.36 -1.37", "O4 | 0.95 1.31 2.50 | -0.01 -0.01 -0.01 | 0.00 0.00 | -1.32 -1.33", "O5 | -0.86 1.64 -1.00 | -0.05 0.15 -0.02 | 0.08 0.00 | -1.35 -1.38", "Hf1 | -1.99 -1.90 0.22 | 0.03 0.02 -0.03 | 0.02 0.00 | 2.75 2.73", "O6 | -0.83 -0.85 1.85 | -0.01 0.01 -0.01 | 0.03 0.00 | -1.38 -1.38", "Hf2 | 0.67 -2.34 -2.01 | -0.03 0.03 0.03 | 0.01 0.00 | 2.75 2.75", "Hf3 | -1.61 0.27 -2.50 | 0.07 -0.02 0.09 | 0.05 0.00 | 2.76 2.74", "O7 | -2.68 -1.24 -1.69 | -0.05 -0.01 -0.01 | 0.02 0.00 | -1.36 -1.36", "O8 | -0.02 -0.86 -3.38 | 0.03 -0.01 -0.04 | 0.02 0.00 | -1.41 -1.41", "Hf4 | -2.01 3.28 0.18 | 0.02 0.00 -0.01 | 0.00 0.00 | 2.77 2.77", "O9 | -3.29 1.35 -2.74 | 0.01 -0.01 0.04 | 0.00 0.00 | -1.35 -1.36", "O10 | -2.32 -0.40 -4.35 | 0.01 -0.01 0.04 | 0.00 0.00 | -1.36 -1.36"]}, "curves_in_HSE06": {"columns": "x | Q in u½Å | the cell's energy in eV above its own minimum, of N_O–Nb_Hf(+1) | of N_O–Nb_Hf(0). Brackets mark a point that the curve leaves out, as one charge's electrons are changing their state there or before it, and a dash one that wasn't obtained.", "points": ["-1.74 | -5.08 | 2.602 | 6.685", "-1.27 | -3.73 | 1.400 | 4.747", "-0.83 | -2.44 | 0.599 | 3.176", "-0.40 | -1.17 | 0.139 | 1.917", "0.00 | 0.00 | 0.000 | 1.009", "0.25 | 0.73 | 0.054 | 0.580", "0.50 | 1.46 | 0.218 | 0.264", "0.75 | 2.19 | 0.488 | 0.068", "1.00 | 2.93 | 0.860 | 0.000", "1.36 | 3.98 | (1.324) | 0.152", "1.71 | 5.01 | – | 0.618", "2.05 | 6.01 | – | 1.422", "2.39 | 7.01 | – | 2.628"]}, "host_crystal": {"primitive_cell_Å": ["5.1136 0.0000 -0.0068", "0.0000 5.1816 0.0000", "-0.8647 0.0000 5.2237"], "supercell_matrix": [[-1, 2, -1], [1, 2, 1], [2, -1, -1]], "nearest_image_Å": 12.4, "means_over_directions_in_r²SCAN": {"optical_permittivity": 4.55, "static_permittivity": 17.6, "mean_longitudinal_optical_phonon_meV": 83}, "masses_of_one_band_and_valley_in_HSE06": {"electron": {"density_of_states": 1.6, "harmonic_mean": 1.3}, "hole": {"density_of_states": 3.1, "harmonic_mean": 2.7}}}, "notes_on_the_results": {"notes_with_values_in_HSE06_unless_they_name_another_method": ["This N_O–Nb_Hf(+1) lies 0.03 eV above the lowest that was found at that charge, which lies on site 2 of O's 2 kinds (3 Hf at a mean 2.08 Å in the crystal). The level between the two charges' lowest states, which needs a change of site, is at 1.19 eV from the valence band's edge.", "N_O–Nb_Hf(+1) is never the lowest charge (a negative U), by at least 0.17 eV: +3 and 0 are equal at 1.36 eV from the valence band's edge, though their lowest states and its own aren't all on one kind of site.", "When the lowest N_O–Nb_Hf(+1) was given an electron, it relaxed to a state 0.22 eV above the lowest N_O–Nb_Hf(0), which lies on site 1 of O's 2 kinds (4 Hf at a mean 2.20 Å in the crystal)."]}, "run_times": ["HSE06 relaxation and search for lower electronic states in our DFT code, 4 runs (144 atoms): 30 to 43 s each on one H100.", "HSE06 in our DFT code: both charges' relaxations, the points of both curves, and the searches for lower electronic states (144 atoms): 252 s on one H100.", "HSE06 relaxation of the perfect supercell, and band edges in the primitive cell, in our DFT code (144 atoms): 19 s on one H200.", "HSE06 electron–phonon couplings with the band edges in our DFT code (144 atoms): 182 s on one H100.", "DD-r²SCAN in our DFT code: both charges' relaxations, the points of both curves, and the searches for lower electronic states (144 atoms): 303 s on one H100.", "DD-r²SCAN relaxation of the perfect supercell, and band edges in the primitive cell, in our DFT code (144 atoms): 17 s on one H200.", "HISS in our DFT code: both charges' relaxations, the points of both curves, and the searches for lower electronic states (144 atoms): 316 s on one H100.", "HISS relaxation of the perfect supercell, and band edges in the primitive cell, in our DFT code (144 atoms): 49 s on one H200.", "r²SCAN in our DFT code: both charges' relaxations, the points of both curves, and the searches for lower electronic states (144 atoms): 1,112 s on 32 vCPUs (Intel Xeon 6975P-C).", "r²SCAN relaxation of the perfect supercell, and band edges in the primitive cell, in our DFT code (144 atoms): 20 s on 32 vCPUs (AMD EPYC)."]}